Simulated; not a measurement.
{"formula": "Zn2TeSe", "space_group": "R3m", "property": "spin–orbit splittings at the band edges", "method": {"name": "r²SCAN with spin–orbit coupling", "program": "dft", "known_error": "In our tests on 11 semiconductors with no atom heavier than tellurium, r²SCAN's split-off energies were typically 5% under the measured ones (in Carrier and Wei, arXiv:cond-mat/0403409), while its gaps are usually too narrow, and its spin splittings have had only one test against measurement (Sakano et al., arXiv:1205.3005)."}, "notes": ["The bands, and so the gap, were made self-consistent with spin–orbit coupling, with no atom moved.", "The remaining notes are on the crystal's structure and ground state.", "Without spin–orbit coupling, a narrow gap in r²SCAN+rVV10 of a compound of Sb, Te, Hg or Tl can be too wide as well as too narrow.", "With spin–orbit coupling a gap in r²SCAN+rVV10 is usually too narrow, so it needn't be nearer the real one than the gap without."], "caution": "Some of these results are doubtful; see the notes after them.", "structure": {"cell": {"a": 4.151, "c": 20.311}, "sites": [["Zn", "3a", 0, 0, 0], ["Zn", "3a", 0, 0, 0.4894], ["Te", "3a", 0, 0, 0.6189], ["Se", "3a", 0, 0, 0.1201]], "relaxed_in": "r²SCAN+rVV10", "starting_structure": "a calculated one from the Materials Project"}, "values": {"r²SCAN_gap_without_the_coupling_eV": 1.07, "r²SCAN_gap_with_the_coupling_eV": 0.81, "valence_top_at": "Γ", "conduction_bottom_at": "Γ", "valence_spin_splitting_meV": 0, "valence_spin_splitting_coefficient_α_eV_Å": "under 0.05", "conduction_spin_splitting_meV": 0, "conduction_spin_splitting_coefficient_α_eV_Å": 0.18}, "measured": ["Measured on ZnSe0.5Te0.5 (alloy, F-43m): band gap 2.3 eV.", "Measured on ZnSe0.5Te0.5 (alloy, F-43m): band gap 2.12 eV."], "ground_state": {"method": "r²SCAN+rVV10", "program": "dft", "energy_above_hull_meV_per_atom": 31, "magnetic_order": "none"}, "notes_on_the_results": {"notes": ["Without the coupling, the valence edge at Γ has three levels within 396 meV. With it, the second pair of levels there lies 299 meV lower than the first, and the third 914 meV lower. The closest fit to one threefold level has a split-off energy of 686 meV. That doesn't count as a value, since levels so far apart may be unrelated, and fit by chance.", "Without the coupling, the conduction edge isn't a threefold level that lies clear of the other bands, so it gets no split-off energy.", "Spins at the valence edge: the band's two branches lie within 1 meV of each other. Near Γ they have no splitting that is linear in k, or one with a coefficient under 0.05 eV Å.", "Spins at the conduction edge: the band's two branches lie within 1 meV of each other. Near Γ they part by 2αk, with a linear coefficient α of 0.18 eV Å across [0 0 1] and next to nothing along it. The spins circle round the point at right angles to k, in Rashba's pattern. Their component along any one axis makes up at most 50% of their squared length, with each direction of k weighted by its splitting squared. By the same measure, Rashba's pattern makes up 100%.", "The remaining notes are on the crystal's structure and ground state.", "Another structure of this formula, one from Alexandria in space group I-42d, lies 17 meV per atom below the crystal."]}, "run_times": {"this_property": ["r²SCAN single point, 2 runs (4 atoms): 4 s (108 k-points) and 7 s (392 k-points) on 4 vCPUs.", "r²SCAN single point with band energies, 2 runs (4 atoms, 108 k-points): 5 s (bands at 68 k-points) and 9 s (bands at 3 k-points) on 4 vCPUs.", "r²SCAN+SOC single point with band energies (4 atoms, 108 k-points, with a search for the band edges over many further k-points): 8 s on 16 vCPUs (AMD EPYC).", "Together these used 3.8 vCPU-minutes."]}}